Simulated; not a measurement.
{"formula": "PdSe", "space_group": "P4_2/mbc", "property": "the band gap in LAK, TASK, mTASK or HLE17, semilocal stand-ins for a hybrid", "method": {"name": "a meta-GGA made for gaps, starting from the crystal as relaxed in r²SCAN", "program": "VASP 6.6.1", "settings": {"functional": "HLE17"}, "run_in": "HLE17", "in_general": "Each meta-GGA is self-consistent on the ground state's structure and magnetic order, without spin–orbit coupling. Against measured gaps, our mean signed errors for s–p semiconductors and for insulators over 4.5 eV were: TASK +0.1 and −0.5 eV, mTASK +0.4 and +0.5, LAK −0.2 and −2.4, HLE17 −0.3 and −1.7, and r²SCAN −0.6 and −2.5. All were low for oxides with empty d shells, and TASK averaged −0.7 in oxides and fluorides. VASP gives the levels, and our own scripts find the band edges. Any check in GPAW calls Libxc through a wrapper of our own for LAK and HLE17, and makes some of its PAW files afresh.", "caveats": ["HLE17's authors scaled its exchange and correlation empirically, partly to match semiconductors' measured band gaps, and this crystal may have been among those used."]}, "values": {"band_gap_in_HLE17_in_eV": 0.32, "excess_of_the_least_direct_gap_over_the_band_gap_in_HLE17_in_eV": 0.12}, "structure": {"cell": {"a": 11.688, "c": 7.057}, "sites": [["Pd", "8g", 0.1128, 0.6128, 0.25], ["Pd", "8h", 0.0448, 0.1303, 0], ["Pd", "8h", 0.2314, 0.3578, 0], ["Se", "8g", 0.4036, 0.9036, 0.25], ["Se", "16i", 0.1103, 0.823, 0.2245]], "relaxed_in": "r²SCAN", "starting_structure": "a measured one from the Crystallography Open Database"}, "notes_on_the_results": {"notes": ["Band gap in HLE17, by VASP, on the structure that r²SCAN gave: 0.32 eV, indirect, from Γ to a point near k = (0.42, 0, 0.5). The least direct gap is 0.44 eV, at a point near k = (0.38, 0, 0.5). Here k is in the reciprocal axes of the conventional cell.", "Band gap in r²SCAN itself, by our DFT code in the ground state: 0.35 eV, indirect, from Γ to a point near k = (0.47, 0, 0.5)."]}, "run_times": {"this_calculation": ["VASP, HLE17 ground state and band-edge search (48 atoms, 24 k-points): 96 min on 16 vCPUs (AMD EPYC)."]}}